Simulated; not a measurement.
{"formula": "Na2In2SiS6", "space_group": "Cc", "property": "electric field gradients and quadrupole couplings", "method": {"name": "r²SCAN", "program": "dft", "known_error": "In our tests on 74 crystals, 83 quadrupole couplings of various elements lay typically 10% from the measured ones, and within 25% four times in five, though small ones can be far off."}, "notes": ["The gradients are for atoms at rest. Vzz is the tensor's principal value of largest size. A coupling is the size of eQVzz/h, for the isotope's tabulated quadrupole moment Q (Stone, IAEA, INDC(NDS)-0833, 2021). A site's number counts its element's sites in the structure's order.", "Spin–orbit coupling is left out, which can move the gradients at and beside In. In our tests it moved some heavy elements' by next to nothing, and Bi's in Bi₂Se₃ by over half.", "The remaining notes are on the crystal's structure and ground state.", "The gap in r²SCAN is typically 20 to 30% too narrow, by our tests."], "caution": "Some of these results are doubtful; see the notes after them.", "structure": {"cell": {"a": 12.023, "b": 7.901, "c": 12.318, "beta": 108.26}, "sites": [["Na", "4a", 0, 0.0718, 0], ["Na", "4a", 0.2199, 0.2915, 0.6811], ["In", "4a", 0.0433, 0.4116, 0.3175], ["In", "4a", 0.3606, 0.0524, 0.0157], ["Si", "4a", 0.2978, 0.2176, 0.2592], ["S", "4a", 0.0235, 0.279, 0.4901], ["S", "4a", 0.2235, 0.0071, 0.3188], ["S", "4a", 0.2243, 0.2354, 0.079], ["S", "4a", 0.256, 0.4432, 0.3359], ["S", "4a", 0.421, 0.2045, 0.6333], ["S", "4a", 0.4841, 0.2181, 0.3083]], "relaxed_in": "r²SCAN", "starting_structure": "a measured one from the Crystallography Open Database"}, "values": {"sites": {"Na1": {"Vzz_1e21_V_per_m2": -0.76, "asymmetry": 0.41, "isotope": "23Na", "quadrupole_coupling_size_MHz": 1.91, "highest_NQR_line_MHz": 0.983}, "Na2": {"Vzz_1e21_V_per_m2": 0.6, "asymmetry": 0.29, "isotope": "23Na", "quadrupole_coupling_size_MHz": 1.51, "highest_NQR_line_MHz": 0.768}, "In1": {"Vzz_1e21_V_per_m2": -7.14, "asymmetry": 0.86, "Vzz_axis": "at 27° to its shortest bond (to S)", "isotope": "115In", "quadrupole_coupling_size_MHz": 133, "highest_NQR_line_MHz": 20.8}, "In2": {"Vzz_1e21_V_per_m2": 6.3, "asymmetry": 0.38, "Vzz_axis": "at 76° to its shortest bond (to S)", "isotope": "115In", "quadrupole_coupling_size_MHz": 118, "highest_NQR_line_MHz": 19.4}, "Si": {"Vzz_1e21_V_per_m2": 0.73, "asymmetry": 0.53}, "S1": {"Vzz_1e21_V_per_m2": -11.7, "asymmetry": 0.48, "isotope": "33S", "quadrupole_coupling_size_MHz": 19.7, "highest_NQR_line_MHz": 10.2}, "S2": {"Vzz_1e21_V_per_m2": -11.0, "asymmetry": 0.73, "isotope": "33S", "quadrupole_coupling_size_MHz": 18.4, "highest_NQR_line_MHz": 9.97}, "S3": {"Vzz_1e21_V_per_m2": -11.4, "asymmetry": 0.71, "isotope": "33S", "quadrupole_coupling_size_MHz": 19.1, "highest_NQR_line_MHz": 10.3}, "S4": {"Vzz_1e21_V_per_m2": -11.6, "asymmetry": 0.74, "isotope": "33S", "quadrupole_coupling_size_MHz": 19.5, "highest_NQR_line_MHz": 10.6}, "S5": {"Vzz_1e21_V_per_m2": -11.8, "asymmetry": 0.66, "isotope": "33S", "quadrupole_coupling_size_MHz": 19.8, "highest_NQR_line_MHz": 10.6}, "S6": {"Vzz_1e21_V_per_m2": -10.9, "asymmetry": 0.88, "isotope": "33S", "quadrupole_coupling_size_MHz": 18.2, "highest_NQR_line_MHz": 10.2}}}, "ground_state": {"method": "r²SCAN", "program": "dft", "energy_above_hull_meV_per_atom": 0, "magnetic_order": "none"}, "notes_on_the_results": {"notes": ["By Löwdin's projections, In1's p orbital along the axis of Vzz holds 0.52 electrons, and the two across it 0.49 each on average; In2's p orbital along the axis of Vzz holds 0.47 electrons, and the two across it 0.52 each on average. These counts move charge from anions to cations, so they compare only between sites with like neighbours, and to about 0.03 electron. In our tests an imbalance of under 0.2 electron followed the gradient poorly.", "Where the asymmetry is near 1, Vzz's sign and axis say little."]}, "run_times": {"this_property": ["r²SCAN single point with electric field gradients (22 atoms, 72 k-points): 14 s on 16 vCPUs (AMD EPYC).", "r²SCAN single point (22 atoms, 72 k-points): 24 s on 16 vCPUs (AMD EPYC).", "Together these used 10 vCPU-minutes."]}}